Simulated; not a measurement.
{"formula": "NiPd4Al", "space_group": "Cmmm", "property": "magnetic ground state among collinear orders", "method": {"name": "r²SCAN", "program": "dft", "known_error": "On metals of V to Ni other than oxides and halides in our tests, it told rightly whether a magnet has a net moment or is an antiferromagnet in 82 of 96, made strong magnets' net moments 14% too large on average, and gave moments to 13 of 22 that have no magnetic order. Its competing phases and elements may have used one too. Put on one zero, their energies agreed within 0.13 meV per atom in nine of ten, but about one magnetic run in fifty ended in another state."}, "notes": ["The moments are spins alone, and a site's is that within a sphere whose radius is about 0.4 of its atom's shortest bond.", "A label such as Pd1 counts that element's sites, in the structure's order.", "Plain r²SCAN's moments in the antiferromagnetic metals that we tested were about right where the measured ones are large, but 1 to 2 μB too high where those are about 2 μB or less. Plain r²SCAN also gives moments, small or large, to many metals that have no magnetic order."], "caution": "Some of these results are doubtful; see the notes after them.", "values": {"magnetic_order": "antiferromagnetic", "kind_of_order_is_decided_in_this_method": true, "net_moment_μB_per_formula_unit": 0.0, "site_moments_μB": {"Ni": [0.89, -0.89], "Pd1": [0.09, -0.09], "Pd2": [0.06, -0.06]}, "list_of_orders": [{"order": "the ground state's order (spins opposed in none of the Ni–Ni pairs at 3.98 Å and half at 5.63 Å)", "energy_meV_per_magnetic_atom": -2.5}, {"order": "parallel spins", "energy_meV_per_magnetic_atom": 0}, {"order": "spins opposed in 1/4 of the Ni–Ni pairs at 3.98 Å and 3/8 at 5.63 Å", "energy_meV_per_magnetic_atom": 2.1}, {"order": "spins opposed in half of the Ni–Ni pairs at 3.98 Å and all at 5.63 Å", "energy_meV_per_magnetic_atom": 5.9}, {"order": "spins opposed in all of the Ni–Ni pairs at 3.98 Å and 1/4 at 5.63 Å", "energy_meV_per_magnetic_atom": 22}]}, "structure": {"cell": {"a": 3.989, "b": 10.472, "c": 3.994}, "sites": [["Ni", "2a", 0, 0, 0], ["Pd", "4i", 0, 0.3456, 0], ["Pd", "4j", 0, 0.1541, 0.5], ["Al", "2c", 0.5, 0, 0.5]], "relaxed_in": "r²SCAN", "starting_structure": "a calculated one from the Alexandria database"}, "ground_state": {"method": "r²SCAN", "program": "dft", "energy_above_hull_meV_per_atom": 6}, "notes_on_the_results": {"notes": ["By their coarse meshes of k-points, the list's energies can be several meV off.", "Spins are parallel out to 3.99 Å, and opposed in all of the Ni–Ni pairs at 5.60 Å and in none at 5.65 Å. The spins form alternating (010) layers, 5.2 Å apart.", "This is the lowest state found from nine collinear starts. The list's distances and energies, per Ni, are from rougher runs with fewer k-points, on the structure relaxed from parallel spins. With the two compared states relaxed and with the full k-points, this state lies 11.3 meV per Ni below parallel spins. The list leaves out further states, from +8.1 up."]}}